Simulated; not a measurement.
{"formula": "AgCd2PuO6", "space_group": "R3", "property": "refractive index and optical absorption", "method": {"name": "r²SCAN by independent particles, moved to HSE06's gap, without excitons, local fields, phonons or spin–orbit coupling", "program": "dft", "known_error": "We have no test on magnets, and in our tests on 54 other crystals with direct gaps over 1.2 eV, it missed the refractive index measured below the gap by 3% on average."}, "notes": ["In a magnet one shift for all transitions is crude, and those within an ion's own shell, which colour many such crystals, are missing. With Pu, spin–orbit coupling could lower the edge by anything from almost nothing to about 1.2 eV, and no value from this spectrum is corrected for that. If p, d or f levels of Pu form a band edge, spin–orbit coupling mixes them, which can brighten a weak or forbidden transition, though not one that parity forbids. r²SCAN misplaces the f levels of Pu, so the transitions from or to them are unreliable.", "Spin–orbit coupling, which is left out, splits a partly filled f shell, and may change the gap and this spectrum markedly.", "The onsets share the error of HSE06's gap. We have no test on such magnets, and in our tests on four magnetic dioxides of actinides HSE06 missed the measured gap by 0.3 eV on average.", "The remaining notes are on the crystal's structure and ground state.", "A partly filled 5f shell has several states in r²SCAN, and a calculation can end in one that is up to 0.1 eV per atom above the lowest, with another gap and another ranking of the magnetic orders.", "r²SCAN puts the filled 5f levels of plutonium too high and the empty ones too low, so the real gap may be much wider than r²SCAN's, as it was by 1.5 to 2 eV in our tests of three dioxides.", "r²SCAN can choose the wrong magnetic order, or give one to a crystal that really has none."], "caution": "The crystal's structure or ground state is in some doubt; see the notes after the results.", "structure": {"cell": {"a": 5.673, "c": 15.059}, "sites": [["Ag", "3a", 0, 0, 0], ["Cd", "3a", 0, 0, 0.2089], ["Cd", "3a", 0, 0, 0.7223], ["Pu", "3a", 0, 0, 0.5119], ["O", "9b", 0.007, 0.7239, 0.595], ["O", "9b", 0.0436, 0.3525, 0.1064]], "relaxed_in": "r²SCAN", "starting_structure": "a calculated one from the Alexandria database"}, "values": {"refractive_index_at_long_wavelengths": 2.63, "electronic_permittivity": 6.92, "refractive_index_at_589_nm": 3.69, "refractive_index_at_589_nm_by_polarisation": {"across c": 3.59, "along c": 3.87}, "birefringence_at_long_wavelengths": 0.018, "birefringence_at_589_nm": 0.273, "abbe_number": null, "onset_of_direct_absorption_at_1_per_μm_eV": 1.94, "onset_above_band_gap_eV": 0.26, "onset_of_direct_absorption_at_10_per_μm_eV": 2.05, "direct_absorption_at_589_nm_per_μm": 19, "efficiency_of_an_ideal_solar_cell_0.5_μm_thick_by_direct_absorption_percent": 20.3}, "ground_state": {"method": "r²SCAN", "program": "dft", "energy_above_hull_meV_per_atom": 56, "magnetic_order": "antiferromagnetic"}, "notes_on_the_results": {"notes": ["Every transition is moved up by 0.91 eV, which makes the least direct gap 1.91 eV, as in HSE06. The band gap in HSE06 is 1.69 eV, and without phonons nothing is absorbed between the two.", "The transition across r²SCAN's least direct gap is forbidden or nearly so: its Kane energy 2|p|²/m is under 0.01 eV. No transition at that point up to 3.0 eV higher has a mean Kane energy of 1 eV.", "Up to 9 eV, the mean ε₂, smoothed by 0.1 eV, has peaks of 7.2 at 2.4 eV, 6.0 at 3.2 eV and 4.5 at 5.6 eV.", "Light of 589 nm lies above the direct gap, so the index there is the real part of a complex one, which we haven't tested and which can change fast with the wavelength. The mean index doesn't rise from 656 nm to 486, where it is 3.29 and 2.45, so it has no Abbe number.", "Sunlight (AM1.5G) offers 22.8 mA/cm² above the band gap of 1.69 eV, of which a film 500 nm thick on a mirror, with no reflection at its front, absorbs 16.0 by direct transitions. With only the radiative loss of a perfect absorber with that gap, a film's efficiency would be 20.3%.", "The remaining notes are on the crystal's structure and ground state.", "The ground state's moments on plutonium are the spins alone, without the orbital moments that spin–orbit coupling brings. The real moments on plutonium, and their order, may be quite different, or they may vanish."]}, "run_times": {"this_property": ["HSE06 single point with band energies, 2 runs (20 atoms, 32 k-points, bands at 1 k-point, spin-polarised): 4.2 to 4.5 min each on 16 vCPUs.", "PBEsol+U single point, 2 runs (20 atoms, 16 k-points, spin-polarised): 25 to 28 s each on 4 vCPUs (Intel Xeon).", "PBEsol+U search for the lowest filling of the orbitals (20 atoms, 16 k-points, spin-polarised, light settings): 30 s on 4 vCPUs (Intel Xeon).", "r²SCAN single point with independent-particle optics, 2 runs (20 atoms, 196 k-points, spin-polarised): 2.3 min (1 k-point for the optics, 50 empty bands) and 20 min (85 empty bands, k·p interpolation between the k-points) on 16 vCPUs (Intel Xeon).", "Together these used 8.2 vCPU-hours."]}}